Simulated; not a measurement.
{"formula": "Si2Se", "space_group": "Cmcm", "property": "point defect", "of": {"defect": "P on Se's site"}, "method": {"name": "HSE06 supercell at one k-point, with the atoms held where r²SCAN+rVV10 left them after a search in PBEsol, and corrected for its size", "program": "VASP 6.6.1, with our DFT code for the band gap and the permittivities, and pydefect 0.10.1 for the correction", "known_error": "Only two deep acceptors' levels were checked, which were 0.06 and 0.13 eV deeper than measured; those tests had no host whose gap r²SCAN closes."}, "notes": ["Charges from +1 to −1 were calculated, in a supercell of 54 atoms whose images lie 10.8 Å apart. There, at one mean-value k-point, away from Γ, VASP relaxed nine defect structures with PBEsol, and then, with r²SCAN+rVV10, the best at each charge that the defect held. A relaxation stops, often at its first step in the second functional, once it is predicted to gain under 4 meV more in the first or 8 meV in the second, and that gain is counted. One that runs out of steps may have up to 50 meV left. The size correction (after Kumagai and Oba) uses a static permittivity of 7.0 to 10.6 by axis, from our DFT code's perturbation theory with r²SCAN. That functional gives this crystal a direct gap of only 0.07 eV, so the permittivity is a rough one, from a coarse k-mesh that avoids the points of high symmetry.", "Only the nearest neighbours are listed, so longer bonds may be left out."], "caution": "Some of these results are doubtful; see the notes after them.", "values": {"host_band_gap_eV": 0.5, "stable_charges": [0, -1], "transition_levels": [{"charges": "0/-1", "above_valence_band_eV": 0.28, "below_conduction_band_eV": 0.22}]}, "structure": {"cell": {"a": 3.909, "b": 19.45, "c": 3.606}, "sites": [["Si", "4c", 0, 0.0371, 0.25], ["Si", "4c", 0, 0.6048, 0.25], ["Se", "4c", 0, 0.3201, 0.25]], "relaxed_in": "r²SCAN+rVV10", "starting_structure": "a calculated one from the Alexandria database"}, "ground_state": {"method": "r²SCAN+rVV10", "program": "our DFT code", "energy_above_hull_meV_per_atom": 53, "magnetic_order": "none"}, "notes_on_the_results": {"notes": ["VASP then ran HSE06 on two of the defect's structures and on the perfect cell, with the atoms held. Those are the states that were stable in r²SCAN or might become so, and the hybrid hasn't tested any other charge. The valence-band top is the perfect cell's highest level, moved by r²SCAN's step from its k-point to the true top, and the gap of 0.5 eV is HSE06's by our DFT code.", "As the Fermi level rises through the gap, the defect's charge goes from 0 to −1. (0/−1) lies 0.28 eV above the valence-band top and 0.22 eV below the conduction-band bottom. No positive state was found to be stable in the gap.", "Counting from the valence-band top, the study from r²SCAN+rVV10's energies, in the same gap, has (0/−1) at 0.24 eV.", "At a charge of −1, it has 2 Si at 2.20 Å, where Se had 2 Si at 2.32 Å. At a charge of 0, with one unpaired electron and 65% of the atoms' spin on one P, it has 2 Si at 2.25 Å, where Se had 2 Si at 2.32 Å.", "In r²SCAN+rVV10 the crystal's bands meet or nearly do, so its step to the valence-band top is rough.", "The remaining notes are on the crystal's structure and ground state.", "The ground state's bands, in r²SCAN+rVV10, touch or overlap only slightly, and that functional can close a real gap."]}, "run_times": {"this_property": ["Our DFT code, r²SCAN single point, 2 runs (6 atoms): 5 s (80 k-points) and 9 s (640 k-points) on 4 vCPUs (AMD EPYC).", "Our DFT code, r²SCAN single point with band energies (6 atoms, 320 k-points, bands at 288 k-points): 5 s on 16 vCPUs (AMD EPYC).", "Our DFT code, r²SCAN single point with band energies (6 atoms, 320 k-points, bands at 4 k-points): 6 s on 4 vCPUs (AMD EPYC).", "Our DFT code, HSE06 single point with band energies, 2 runs (6 atoms, 100 k-points): 16 s (bands at 1 k-point) and 37 s (bands at 4 k-points) on 16 vCPUs (AMD EPYC).", "Our DFT code, r²SCAN single point with band energies (6 atoms, 160 k-points, bands at 4 k-points): 11 s on 4 vCPUs (Intel Xeon Platinum 8124M).", "Our DFT code, r²SCAN DFPT permittivity and Born charges with their ground state (6 atoms, 60 k-points): 2.5 min on 4 vCPUs (Intel Xeon 6975P-C).", "Our DFT code, r²SCAN DFPT Γ-point phonons with their ground state (6 atoms, 60 k-points): 5.3 min on 4 vCPUs (Intel Xeon Platinum 8488C).", "pydefect, finite-size charge corrections, 9 runs: 3 to 5 s each on 4 vCPUs, summing to 35 s.", "Its runs, timed or not, include those on the perfect crystal, and the semilocal search for the defect's structures."]}}